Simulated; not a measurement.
{"formula": "Ti2FeNiIr2In2", "space_group": "P-4m2", "property": "plasma frequency and Fermi velocity", "method": {"name": "r²SCAN", "program": "The DFT code and BoltzTraP2 26.3.1", "known_error": "In our tests on 28 metals, its plasma frequencies missed the measured ones by 13% in the median and were mostly too high, most of all in the magnets Fe and FeSn, at 1.7 and 2.6 times the measured."}, "notes": ["BoltzTraP2 interpolated the bands from 225 irreducible k-points. The sums over the Fermi surface are at 300 K, without spin–orbit coupling. The plasma frequency is Drude's, unscreened. All electrons are taken to have one mean free path λ, which isn't calculated. Correlations that make electrons heavier are left out.", "These are the figures of the magnetic order that is given, and can change much with that order.", "The remaining notes are on the crystal's structure and ground state.", "r²SCAN puts the magnetic metals Cr, Fe and Co too low in energy beside many of their compounds, so one that has been made can seem unstable, most of all where that element is among its competing phases.", "r²SCAN can give a metal moments that are too large, or that the real one lacks, and can choose the wrong order."], "values": {"plasma_frequency_eV": 3.4, "rms_fermi_velocity_1e5_m_per_s": 3.75, "resistivity_times_mean_free_path_1e-16_ohm_m2": 16.7, "lowest_plasma_frequency_eV": 3.35, "highest_plasma_frequency_eV": 3.51, "resistivity_times_mean_free_path_along_best_axis_1e-16_ohm_m2": 16.1, "resistivity_times_mean_free_path_along_worst_axis_1e-16_ohm_m2": 17.1}, "structure": {"cell": {"a": 4.4, "c": 6.258}, "sites": [["Ti", "2g", 0, 0.5, 0.2455], ["Fe", "1a", 0, 0, 0], ["Ni", "1c", 0.5, 0.5, 0.5], ["Ir", "1b", 0.5, 0.5, 0], ["Ir", "1d", 0, 0, 0.5], ["In", "2g", 0, 0.5, 0.7471]], "relaxed_in": "r²SCAN", "starting_structure": "a calculated one from the Open Quantum Materials Database"}, "ground_state": {"method": "r²SCAN", "program": "dft", "energy_above_hull_meV_per_atom": 106, "magnetic_order": "antiferromagnetic"}, "notes_on_the_results": {"notes": ["The plasma frequency is 3.35 eV in the ab plane and 3.51 along c, with a root mean square of 3.40. On their own k-mesh, these sums have 0.48 states per eV and atom at the Fermi level.", "The resistivity times λ is 17.1 × 10⁻¹⁶ Ω m² in the ab plane and 16.1 along c, with a harmonic mean of 16.7."]}, "run_times": {"this_property": ["r²SCAN single point with band energies, 5 runs (16 atoms, 360 k-points, spin-polarised): from 63 s (bands at 45 k-points) to 3.7 min (bands at 320 k-points) on 16 vCPUs (Intel Xeon), summing to 11 min.", "BoltzTraP2, band interpolation and Boltzmann transport, 3 runs (16 atoms, 16 bands): from 4 s (45 irreducible k-points) to 6 s (225 irreducible k-points) on 4 vCPUs (AMD EPYC), summing to 14 s.", "Together these used 3.0 vCPU-hours."]}}